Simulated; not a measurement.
{"formula": "KCoC4O4", "space_group": "C2/c", "property": "electric field gradients and quadrupole couplings", "method": {"name": "r²SCAN", "program": "dft", "known_error": "In our tests on 74 crystals, 83 quadrupole couplings of various elements lay typically 10% from the measured ones, and within 25% four times in five, though small ones can be far off."}, "notes": ["The gradients are for atoms at rest. Vzz is the tensor's principal value of largest size. A coupling is the size of eQVzz/h, for the isotope's tabulated quadrupole moment Q (Stone, IAEA, INDC(NDS)-0833, 2021). A site's number counts its element's sites in the structure's order.", "The remaining notes are on the crystal's structure and ground state.", "The gap in r²SCAN is typically 20 to 30% too narrow, by our tests."], "caution": "Some of these results are doubtful; see the notes after them.", "structure": {"cell": {"a": 21.494, "b": 5.747, "c": 14.009, "beta": 125.97}, "sites": [["K", "8f", 0.1762, 0.0626, 0.065], ["Co", "8f", 0.1213, 0.3062, 0.2546], ["C", "8f", 0.033, 0.1772, 0.1466], ["C", "8f", 0.1047, 0.4795, 0.3397], ["C", "8f", 0.149, 0.4943, 0.6933], ["C", "8f", 0.1847, 0.0837, 0.3398], ["O", "8f", 0.0262, 0.0944, 0.4223], ["O", "8f", 0.0938, 0.4002, 0.8946], ["O", "8f", 0.1681, 0.35, 0.6572], ["O", "8f", 0.2247, 0.0684, 0.8998]], "relaxed_in": "r²SCAN", "starting_structure": "a measured one from the Crystallography Open Database"}, "values": {"sites": {"K": {"Vzz_1e21_V_per_m2": 1.72, "asymmetry": 0.65, "isotope": "39K", "quadrupole_coupling_size_MHz": 2.51, "highest_NQR_line_MHz": 1.34}, "Co": {"Vzz_1e21_V_per_m2": 0.98, "asymmetry": 0.54, "Vzz_axis": "towards a neighbouring C", "isotope": "59Co", "quadrupole_coupling_size_MHz": 9.95, "highest_NQR_line_MHz": 2.07}, "C1": {"Vzz_1e21_V_per_m2": -6.64, "asymmetry": 0.03}, "C2": {"Vzz_1e21_V_per_m2": -6.59, "asymmetry": 0.03}, "C3": {"Vzz_1e21_V_per_m2": -6.27, "asymmetry": 0.02}, "C4": {"Vzz_1e21_V_per_m2": -6.3, "asymmetry": 0.01}, "O1": {"Vzz_1e21_V_per_m2": -0.24, "asymmetry": 0.64, "isotope": "17O", "quadrupole_coupling_size_MHz": 0.147, "highest_NQR_line_MHz": 0.041}, "O2": {"Vzz_1e21_V_per_m2": -0.33, "asymmetry": 0.82, "isotope": "17O", "quadrupole_coupling_size_MHz": 0.206, "highest_NQR_line_MHz": 0.056}, "O3": {"Vzz_1e21_V_per_m2": 0.61, "asymmetry": 0.2, "isotope": "17O", "quadrupole_coupling_size_MHz": 0.378, "highest_NQR_line_MHz": 0.113}, "O4": {"Vzz_1e21_V_per_m2": 0.64, "asymmetry": 0.5, "isotope": "17O", "quadrupole_coupling_size_MHz": 0.395, "highest_NQR_line_MHz": 0.114}}}, "ground_state": {"method": "r²SCAN", "program": "dft", "energy_above_hull_meV_per_atom": 272, "magnetic_order": "none"}, "notes_on_the_results": {"notes": ["By Löwdin's projections, Co's d orbitals hold 7.77 electrons, and dxy + dx²−y² − (dxz + dyz)/2 − dz² is −0.02, with z along the axis of Vzz. These counts move charge from anions to cations, so they compare only between sites with like neighbours, and to about 0.03 electron. A positive imbalance makes Vzz more positive, but uneven p orbitals, which aren't counted, often outweigh it.", "Where the asymmetry is near 1, Vzz's sign and axis say little."]}, "run_times": {"this_property": ["r²SCAN single point with electric field gradients (40 atoms, 60 k-points): 27 s on 16 vCPUs (AMD EPYC).", "r²SCAN single point (40 atoms, 60 k-points): 34 s on 16 vCPUs (AMD EPYC).", "Together these used 16 vCPU-minutes."]}}